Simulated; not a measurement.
{"formula": "CeO2", "space_group": "Fm-3m", "property": "the electronic and static permittivities, Born charges and optical vibrations at Γ", "method": {"name": "the dielectric response, starting from the crystal as relaxed in PBE+D3", "program": "our DFT code", "run_in": "PBE+D3", "as_run": ["Our DFT code calculated the response to a field and the vibrations at Γ by perturbation theory in PBE+D3, for the relaxed crystal."], "by_quantity": ["birefringence: PBE+D3, of the electrons alone, at long wavelengths; in size", "refractive index: PBE+D3, of the electrons alone, at long wavelengths"], "in_general": "Perturbation theory gives the electronic permittivity and, except in most magnets, the Born charges. Where it can't take the ground state's functional, another stands in. Harmonic vibrations give the ions' part. Against measurements, r²SCAN's electronic permittivity was typically 5% off (HSE06's 2%), at worst 31% high or 66% low, and the top frequency 3%. Across 120 crystals, r²SCAN's static permittivity was typically 4% off below 20, and 21% above. Our DFT code gives the electrons' response and force constants. A repeat uses VASP. Our own scripts take slopes where runs give only forces or Berry phases, impose symmetry and sum rules, find the modes, and apply Gonze and Lee's formulas."}, "notes": ["Our DFT code calculated the response to a field and the vibrations at Γ by perturbation theory in PBE+D3, for the relaxed crystal."], "values": {"electronic_permittivity": 7.78, "static_permittivity": 29.8, "refractive_index": 2.79, "birefringence": 0, "lowest_optical_vibration_at_Γ_in_cm⁻¹": 267, "highest_vibration_at_Γ_without_the_longitudinal_shift_in_cm⁻¹": 429, "highest_vibration_at_Γ_with_the_longitudinal_shift_in_cm⁻¹": 522}, "structure": {"cell": {"a": 5.433}, "sites": [["Ce", "4a", 0, 0, 0], ["O", "8c", 0.25, 0.25, 0.25]], "relaxed_in": "PBE+D3", "starting_structure": "a measured one from the Crystallography Open Database"}, "notes_on_the_results": {"notes": ["Electronic permittivity ε∞, with the ions held: 7.78. Well below the gap and above the vibrations, the mean gives a refractive index of 2.790.", "Born charges in e, as means over directions: Ce +5.77, O −2.88.", "Static permittivity, with the ions free and the cell held: 29.8. The ions' part comes from the vibration at 267 cm⁻¹, whose kinetic energy is 81% O and 19% Ce.", "Optical vibrations at Γ, without the longitudinal shift, in cm⁻¹: 267* (×3), 429 (×3). Those marked * are infrared-active. The lowest one's kinetic energy is 81% O and 19% Ce, and the highest one's 100% O. With the field that a long polar wave brings, the highest frequency in any direction is 522 cm⁻¹, and that vibration's kinetic energy is 81% O and 19% Ce."]}, "run_times": {"this_calculation": ["Our DFT code, PBE+D3 DFPT Γ-point phonons, permittivity and Born charges with their ground state (3 atoms, 7×7×7 k-mesh, 8×8×8 k-mesh for the field's response in a reduced basis): 17 s on 4 vCPUs (Intel Xeon)."]}}